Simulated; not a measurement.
{"series": "added Br (1/2 for each (1×1) cell), on bare (100) faces of the class: group IV", "what_changes": "the material, and with it the slab's cell and thickness", "about": "These values are gathered from the members' own records, and the series may have further members that aren't given here. A pair of members is compared in the methods that have both. The methods disagree on it if two put it in opposite orders, each by more than any stated margin, and it's otherwise too close to tell if one is within that margin. Signs are counted likewise. A percentage is null where the mean size is within the margin. Agreement between methods doesn't show that they're right.", "quantities": [{"quantity": "the mean energy of 1/2 Br₂(g) → Br(surface), in eV", "methods_and_checks": ["r²SCAN+rVV10, on the lowest structures that a search on learned potentials and DFT's relaxations found. A mean or a change counts from the starting surface. RPBE, rev-vdW-DF2 and HSE06 are single points on the r²SCAN+rVV10 structures and lattice, and of those only rev-vdW-DF2 has dispersion. The cell keeps the untreated lattice, so a modified layer can be strained. Energies have no zero-point, thermal or spin–orbit terms, and none is a barrier. Against measurements, r²SCAN+rVV10 overbound atoms on metals by a mean 12% of their bonds (28% for halogens), where RPBE erred by 5%, and its shifts of levels were off by 38%. Both missed our marks. No binding energy was checked on a semiconductor."], "members": [{"member": "bare Ge(100), with buckled dimers (p(2×2)), at 3.1 per nm²", "note": "The added atoms lie on the surface, and break none of its back bonds.", "r²SCAN+rVV10": -2.01, "RPBE": -1.52, "rev-vdW-DF2": -1.76, "HSE06": -1.82}, {"member": "bare Si(100), with buckled dimers (p(2×2)), at 3.4 per nm²", "note": "The added atoms lie on the surface, and break none of its back bonds.", "r²SCAN+rVV10": -2.48, "RPBE": -1.99, "rev-vdW-DF2": -2.26, "HSE06": -2.29}, {"member": "bare Si₀.₅Ge₀.₅(100), with buckled dimers (p(2×2)), at 3.3 per nm²", "note": "The added atoms lie on the surface, and break none of its back bonds.", "r²SCAN+rVV10": -2.26, "RPBE": -1.78, "rev-vdW-DF2": -2.04, "HSE06": -2.07}], "agreement": {"margin": 0.03, "all methods": {"on_each_member's_sign": {"agree": 3, "disagree": 0}, "on_each_pair's_order": {"agree": 3, "disagree": 0}}, "RPBE against r²SCAN+rVV10": {"on_each_member's_sign": {"agree": 3, "disagree": 0}, "on_each_pair's_order": {"agree": 3, "disagree": 0}, "mean_difference": 0.487, "mean_absolute_difference_as_percent_of_the_mean_size": 21.6, "mean_absolute_difference_in_changes_between_members_as_percent_of_their_mean_size": 2.1}, "rev-vdW-DF2 against r²SCAN+rVV10": {"on_each_member's_sign": {"agree": 3, "disagree": 0}, "on_each_pair's_order": {"agree": 3, "disagree": 0}, "mean_difference": 0.23, "mean_absolute_difference_as_percent_of_the_mean_size": 10.2, "mean_absolute_difference_in_changes_between_members_as_percent_of_their_mean_size": 6.4}, "HSE06 against r²SCAN+rVV10": {"on_each_member's_sign": {"agree": 3, "disagree": 0}, "on_each_pair's_order": {"agree": 3, "disagree": 0}, "mean_difference": 0.19, "mean_absolute_difference_as_percent_of_the_mean_size": 8.4, "mean_absolute_difference_in_changes_between_members_as_percent_of_their_mean_size": 0.0}}}, {"quantity": "the rise of the vacuum level over the slab's inside, in eV", "methods_and_checks": ["r²SCAN+rVV10, on the lowest structures that a search on learned potentials and DFT's relaxations found. A mean or a change counts from the starting surface. RPBE, rev-vdW-DF2 and HSE06 are single points on the r²SCAN+rVV10 structures and lattice, and of those only rev-vdW-DF2 has dispersion. The cell keeps the untreated lattice, so a modified layer can be strained. Energies have no zero-point, thermal or spin–orbit terms, and none is a barrier. Against measurements, r²SCAN+rVV10 overbound atoms on metals by a mean 12% of their bonds (28% for halogens), where RPBE erred by 5%, and its shifts of levels were off by 38%. Both missed our marks. No binding energy was checked on a semiconductor."], "members": [{"member": "bare Ge(100), with buckled dimers (p(2×2)), at 3.1 per nm²", "r²SCAN+rVV10": 0.74, "RPBE": 0.75, "rev-vdW-DF2": 0.75, "HSE06": 0.81}, {"member": "bare Si(100), with buckled dimers (p(2×2)), at 3.4 per nm²", "r²SCAN+rVV10": 0.31, "RPBE": 0.31, "rev-vdW-DF2": 0.32, "HSE06": 0.37}, {"member": "bare Si₀.₅Ge₀.₅(100), with buckled dimers (p(2×2)), at 3.3 per nm²", "r²SCAN+rVV10": 0.54, "RPBE": 0.55, "rev-vdW-DF2": 0.56, "HSE06": 0.6}], "agreement": {"margin": 0.03, "all methods": {"on_each_member's_sign": {"agree": 3, "disagree": 0}, "on_each_pair's_order": {"agree": 3, "disagree": 0}}, "RPBE against r²SCAN+rVV10": {"on_each_member's_sign": {"agree": 3, "disagree": 0}, "on_each_pair's_order": {"agree": 3, "disagree": 0}, "mean_difference": 0.00667, "mean_absolute_difference_as_percent_of_the_mean_size": 1.3, "mean_absolute_difference_in_changes_between_members_as_percent_of_their_mean_size": 2.3}, "rev-vdW-DF2 against r²SCAN+rVV10": {"on_each_member's_sign": {"agree": 3, "disagree": 0}, "on_each_pair's_order": {"agree": 3, "disagree": 0}, "mean_difference": 0.0133, "mean_absolute_difference_as_percent_of_the_mean_size": 2.5, "mean_absolute_difference_in_changes_between_members_as_percent_of_their_mean_size": 2.3}, "HSE06 against r²SCAN+rVV10": {"on_each_member's_sign": {"agree": 3, "disagree": 0}, "on_each_pair's_order": {"agree": 3, "disagree": 0}, "mean_difference": 0.0633, "mean_absolute_difference_as_percent_of_the_mean_size": 11.9, "mean_absolute_difference_in_changes_between_members_as_percent_of_their_mean_size": 2.3}}}]}